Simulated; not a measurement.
{"formula": "HgZnTe2", "space_group": "I-42d", "property": "infrared spectrum", "method": {"name": "r²SCAN+rVV10, from the harmonic vibrations at Γ and the Born charges, with the response to a field in r²SCAN", "program": "dft", "known_error": "In our tests of r²SCAN on 200 measured infrared and Raman lines of 41 crystals, half of the frequencies were within 1.6% and nine in ten within 7%, soft ones worst, but no intensity was compared with a measurement."}, "notes": ["By symmetry, the optical modes are A1 + 3B1, seen in Raman spectra alone; 3B2 + 6E, seen in both Raman and infrared spectra; and 2A2, seen in neither.", "The lines are at their harmonic, transverse frequencies. Stability away from Γ wasn't calculated. Only some are described one by one, mostly the strongest. Intensities are areas, averaged over directions and for a mole of the formula as it's written. A relative one has the largest as 100. Brackets give the direction of the field that is absorbed. Only the main shares of the kinetic energy are given. A line with no motion named may still stretch bonds.", "The remaining notes are on the crystal's structure and ground state.", "The ground state's two gaps alone don't show whether spin–orbit coupling has inverted the bands.", "Without spin–orbit coupling, a narrow gap in r²SCAN+rVV10 of a compound of Sb, Te, Hg or Tl can be too wide as well as too narrow.", "With spin–orbit coupling a gap in r²SCAN+rVV10 is usually too narrow, unless the bands are inverted, so it needn't be nearer the real one than the gap without."], "caution": "Some of these results are doubtful; see the notes after them.", "structure": {"cell": {"a": 6.314, "c": 12.511}, "sites": [["Hg", "4a", 0, 0, 0], ["Zn", "4b", 0, 0, 0.5], ["Te", "8d", 0.2759, 0.25, 0.125]], "relaxed_in": "r²SCAN+rVV10", "starting_structure": "a calculated one from the Open Quantum Materials Database"}, "values": {"infrared_active_lines": 9, "strongest_line_cm-1": null}, "ground_state": {"method": "r²SCAN+rVV10", "program": "dft", "energy_above_hull_meV_per_atom": 3, "magnetic_order": "none"}, "notes_on_the_results": {"notes": ["The response to a field didn't converge with the k-points. The DFT code puts the error of ε∞ at 2.3. So the spectrum's numbers are only as calculated, and none but the number of lines counts as a value.", "Of the other modes, the infrared spectrum forbids those at 38, 126, 127, 127, 139 and 180 cm⁻¹.", "The second strongest line, at 176 cm⁻¹, is 83% as strong as the strongest, so a small error could make them change places.", "The Born charges, as means over directions and each element's atoms, are 2.78 for Hg, 2.09 for Zn and −2.43 for Te.", "The highest longitudinal wave lies at 196 cm⁻¹.", "Spin–orbit coupling may invert the bands, and these values, which leave it out, could then be far off."]}, "run_times": {"this_property": ["r²SCAN+rVV10 finite-difference Γ-point phonons with their ground state (8 atoms, 147 k-points): 3.8 min on 16 vCPUs (AMD EPYC).", "r²SCAN DFPT permittivity and Born charges with their ground state, 2 runs (8 atoms): 4.0 min (147 k-points, 320-point k-mesh for the field's response in a reduced basis) and 8.7 min (600 k-points, 600-point k-mesh for the field's response in a reduced basis) on 16 vCPUs (AMD EPYC).", "Together these used 4.4 vCPU-hours."]}}